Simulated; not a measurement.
{"material": "NbAl₃ on AlGaN₂(10-10)", "family": "contacts to nitride semiconductors", "design": {"semiconductor": "AlGaN2", "face": "(10-10)", "contact": "NbAl3"}, "name": "NbAl₃ on AlGaN₂(10-10)", "semiconductor": "AlGaN2", "semiconductor_face": "(10-10)", "contact": "NbAl3", "contact_structure": "D0₂₂", "contact_space_group": "I4/mmm", "spin": "none, so any magnetic order is left out", "terminating_element": null, "segregated_element": null, "method": "Periodic cells of alternating semiconductor and contact, each with two interfaces and its own orientation of the contact, which takes the strain. The learned potential PET-MAD chose each cell's endings and arrangement. Our DFT code then relaxed all but the semiconductor's middle in r²SCAN (PAW, 480 eV). A barrier joins r²SCAN's Fermi level to the bulk's HSE06 band edges through the electrostatic potential in that middle, with spin–orbit coupling in the valence edge. It is the named face's, and the interface energy is the mean of that face's and the opposite one's. The interface energy is against the bulk semiconductor and the strained contact, whose strain energy is the learned potential's, at the chemical potentials given, which are in the middle of any range that is left free, and against the pure element for any added atoms. That with no reservoir has each cell at the potentials that favour it least, of those that the two crystals allow with the difference between the two mixed elements held as given. A relaxation has settled once its forces are under 0.12 eV/Å and the next step promises under 0.03 eV, or once they are under 0.35 eV/Å and two steps have gained under 0.03 eV.", "check_against_measurements": {"summary": "This method failed its comparison with measurements on such contacts. Against published electron barriers of 13 contacts on GaN and AlN, it was 1.16 eV off (root mean square), though studies of n-type and p-type layers differ by more than that among themselves. Within one study, the difference between two contacts was 1.00 eV off, which is worse than the 0.42 eV of predicting none. AlGaN₂, BN, most compounds and interface energies are unchecked. That comparison came before the search was made to favour stoichiometric faces, and a rerun of most of its cases was still worse than predicting none. The calculated gaps of GaN and AlN are 3.15 and 5.61 eV, against a measured 3.43 (Liu et al., MRS Proceedings) and 6.02 (Physical Review B 82, 075208, 2010). So these values are this method's, and aren't known to be a real contact's.", "properties": {}}, "notes": ["with one cell, the barrier is that of the arrangement found, and another search could give a different one", "this face is nonpolar, but the ordered crystal's two sides differ, so the barrier is one side's, and is rough, as the potential's slope in the semiconductor's middle is followed in a straight line to the face", "every interface is clean and at 0 K; the search lets the outer 3 to 4 Å of each crystal mix, which for a reactive metal can take up most or all of the contact, as that may be only 11 Å thick", "the search is short and can miss the lowest arrangement, and the barriers have no image lowering or band bending", "the k-mesh is shifted to leave out the zone's centre, so states at a band's very edge aren't sampled; a negative barrier means that the Fermi level lies in the band, and its size is rough", "VASP supplied the band edges' small steps from the k-mesh to the true extrema, and the spin–orbit shift", "the two mixed elements' chemical potentials differ as the energies of formation of AlN and GaN do, or as nearly as the contact allows", "in choosing the cells, any more or less N than a stoichiometric face has was priced at whichever end of the semiconductor's range of chemical potentials favours it least", "AlGaN₂ is an ordered crystal, which stands for the alloy with equal parts"], "electron_barrier_eV": 1.73, "hole_barrier_eV": 2.45, "hse06_band_gap_eV": 4.18, "interface_energy_J_per_m2": 1.63, "interface_energy_with_no_reservoir_J_per_m2": 1.63, "values_are": "means over the cells", "cells_without_a_result": 0, "barrier_standard_error_eV": 0.27, "barrier_standard_error_is": "from the 0.27 eV by which such a contact's cells usually scatter", "chemical_potentials_against_the_elements_eV": {"Al": -0.64, "Ga": 0.0, "N": -1.95, "Nb": 0.0}, "cells": [{"contact_face": "(110)", "contact_strains_percent": [5.9, -2.4], "area_angstrom2": 48.1, "formula": "Al55Ga30N57Nb11", "electron_barrier_eV": 1.73, "hole_barrier_eV": 2.45, "interface_energy_J_per_m2": 1.63, "rough_electron_barrier_at_the_opposite_face_eV": 2.08, "k_mesh": [6, 4, 1], "largest_force_eV_per_angstrom": 0.053, "relaxation_settled": true, "thickest_mixed_layer_angstrom": 0.5, "contact_atoms": 39, "contact_atoms_over_3.6_angstrom_from_the_semiconductors": 22, "structure_from_the_learned_potential": {"lattice_angstrom": [[0.0, 5.098, 0.0], [-9.436, 0.0, 0.0], [-1.186, -0.417, 39.752]], "species": ["Al", "Al", "Al", "Al", "Nb", "Al", "Nb", "Al", "Al", "Al", "Ga", "Ga", "N", "N", "Ga", "N", "N", "Al", "N", "Al", "N", "Al", "N", "Ga", "N", "Ga", "Ga", "N", "Al", "N", "Al", "N", "N", "Al", "N", "N", "N", "Ga", "Ga", "Ga", "Al", "N", "Al", "N", "Al", "N", "Ga", "N", "Ga", "N", "Ga", "N", "Al", "N", "Al", "N", "Al", "N", "Ga", "N", "Ga", "N", "Ga", "N", "Al", "N", "Al", "N", "Al", "N", "Ga", "N", "Ga", "N", "Ga", "N", "Al", "N", "Al", "N", "Al", "N", "Ga", "N", "Ga", "N", "Ga", "N", "Al", "N", "Al", "N", "Al", "N", "Ga", "N", "Ga", "N", "Ga", "N", "Al", "Al", "Al", "N", "N", "N", "N", "N", "Ga", "Ga", "N", "Ga", "Al", "Al", "N", "N", "Al", "N", "N", "Al", "N", "N", "Ga", "Ga", "Al", "Nb", "Ga", "Nb", "Nb", "Al", "Al", "Al", "Al", "Nb", "Nb", "Al", "Al", "Al", "Al", "Al", "Al", "Al", "Al", "Nb", "Nb", "Al", "Al", "Al", "Al", "Al", "Al", "Nb", "Nb"], "cartesian_positions_angstrom": [[-1.26, 4.9, -16.571], [-8.279, 0.958, -16.525], [-5.938, 2.254, -16.474], [-3.637, 3.595, -16.491], [-8.335, 3.474, -15.355], [-1.366, 2.466, -15.292], [-3.559, 1.051, -15.141], [-5.892, 4.688, -14.858], [-8.039, 0.657, -13.94], [-1.314, 5.103, -13.94], [-6.195, 2.583, -13.351], [-3.442, 3.148, -13.351], [-6.299, 0.639, -13.218], [-3.041, 5.096, -13.275], [-9.292, 2.749, -13.04], [-0.068, 0.795, -12.848], [-6.288, 3.207, -11.468], [-6.27, 5.107, -11.41], [-3.163, 3.166, -11.386], [-3.134, 5.074, -11.363], [-0.007, 3.285, -11.249], [-9.438, 5.16, -11.158], [-4.714, 0.564, -10.491], [-4.729, 2.521, -10.486], [-7.805, 0.603, -10.41], [-7.815, 2.562, -10.431], [-1.615, 2.533, -10.44], [-1.62, 0.586, -10.384], [-4.718, 5.099, -8.645], [-4.726, 3.2, -8.669], [-7.837, 5.111, -8.595], [-7.848, 3.218, -8.627], [-1.585, 3.207, -8.627], [-1.594, 5.1, -8.582], [-9.432, 0.582, -7.72], [-6.272, 0.584, -7.713], [-3.166, 0.579, -7.71], [-9.437, 2.549, -7.724], [-3.159, 2.543, -7.72], [-6.279, 2.546, -7.713], [-6.285, 0.01, -5.893], [-6.289, 3.213, -5.906], [-3.151, 0.008, -5.892], [-3.149, 3.21, -5.909], [-9.434, 0.009, -5.894], [-9.436, 3.212, -5.91], [-7.864, 2.55, -4.994], [-7.864, 0.584, -4.994], [-4.718, 2.55, -4.994], [-4.718, 0.584, -4.994], [-1.573, 2.55, -4.994], [-1.573, 0.584, -4.994], [-4.718, 0.012, -3.178], [-4.718, 3.217, -3.178], [-1.573, 0.012, -3.178], [-1.573, 3.217, -3.178], [-7.864, 0.012, -3.178], [-7.864, 3.217, -3.178], [-6.291, 2.55, -2.27], [-6.291, 0.584, -2.27], [-3.145, 2.55, -2.27], [-3.145, 0.584, -2.27], [-9.436, 2.55, -2.27], [-9.436, 0.584, -2.27], [-3.145, 0.012, -0.454], [-3.145, 3.217, -0.454], [-9.436, 0.012, -0.454], [-9.436, 3.217, -0.454], [-6.291, 0.012, -0.454], [-6.291, 3.217, -0.454], [-4.718, 2.55, 0.454], [-4.718, 0.584, 0.454], [-1.573, 2.55, 0.454], [-1.573, 0.584, 0.454], [-7.864, 2.55, 0.454], [-7.864, 0.584, 0.454], [-1.573, 0.012, 2.27], [-1.573, 3.217, 2.27], [-7.864, 0.012, 2.27], [-7.864, 3.217, 2.27], [-4.718, 0.012, 2.27], [-4.718, 3.217, 2.27], [-3.145, 2.55, 3.178], [-3.145, 0.584, 3.178], [-9.436, 2.55, 3.178], [-9.436, 0.584, 3.178], [-6.291, 2.55, 3.178], [-6.291, 0.584, 3.178], [-9.436, 0.012, 4.994], [-9.436, 3.217, 4.994], [-6.291, 0.012, 4.994], [-6.291, 3.217, 4.994], [-3.145, 0.012, 4.994], [-3.145, 3.217, 4.994], [-1.574, 2.551, 5.886], [-1.576, 0.59, 5.895], [-7.855, 2.553, 5.898], [-7.856, 0.589, 5.902], [-4.725, 2.554, 5.905], [-4.724, 0.587, 5.909], [-1.577, 5.112, 7.693], [-7.838, 5.113, 7.703], [-4.738, 5.108, 7.711], [-1.579, 3.218, 7.712], [-7.832, 3.22, 7.731], [-4.743, 3.213, 7.75], [-9.422, 0.598, 8.561], [-3.168, 0.587, 8.602], [-9.419, 2.554, 8.578], [-3.153, 2.548, 8.596], [-6.283, 0.58, 8.675], [-6.301, 2.55, 8.7], [-9.396, 5.127, 10.34], [-3.187, 5.114, 10.391], [-9.436, 3.249, 10.388], [-3.126, 3.225, 10.45], [-6.289, 5.116, 10.494], [-6.304, 3.217, 10.589], [-1.574, 0.698, 11.104], [-1.516, 2.625, 11.211], [-7.87, 0.637, 11.295], [-4.713, 0.588, 11.414], [-4.693, 2.563, 11.411], [-7.947, 2.634, 11.582], [-8.107, 5.156, 13.054], [-1.631, 0.531, 13.103], [-2.906, 2.907, 13.465], [-4.42, 0.59, 13.558], [-0.219, 3.067, 13.93], [-7.116, 1.887, 14.909], [-4.887, 3.194, 15.034], [-0.003, 0.559, 15.258], [-2.44, 4.431, 15.367], [-7.113, 4.396, 16.366], [-2.423, 1.867, 16.397], [-4.807, 0.637, 16.37], [-0.013, 3.105, 16.535], [-2.406, 4.425, 17.888], [-7.095, 1.85, 17.705], [-4.762, 3.159, 17.772], [-0.023, 0.573, 17.881], [-7.088, 4.396, 19.132], [-2.403, 1.88, 19.118], [-4.748, 0.6, 19.121], [-0.028, 3.132, 19.168], [-4.761, 3.15, 20.498], [-0.022, 0.573, 20.517], [-7.096, 1.851, 20.53], [-2.406, 4.427, 20.542], [-0.014, 3.11, 21.801], [-4.768, 0.598, 21.84], [-7.106, 4.405, 21.893], [-2.406, 1.876, 21.791]]}, "structure_relaxed_in_r2scan": {"lattice_angstrom": [[0.0, 5.098, 0.0], [-9.436, 0.0, 0.0], [-1.165, -0.452, 39.766]], "species": ["Al", "Al", "Al", "Al", "Nb", "Al", "Nb", "Al", "Al", "Al", "Ga", "Ga", "N", "N", "Ga", "N", "N", "Al", "N", "Al", "N", "Al", "N", "Ga", "N", "Ga", "Ga", "N", "Al", "N", "Al", "N", "N", "Al", "N", "N", "N", "Ga", "Ga", "Ga", "Al", "N", "Al", "N", "Al", "N", "Ga", "N", "Ga", "N", "Ga", "N", "Al", "N", "Al", "N", "Al", "N", "Ga", "N", "Ga", "N", "Ga", "N", "Al", "N", "Al", "N", "Al", "N", "Ga", "N", "Ga", "N", "Ga", "N", "Al", "N", "Al", "N", "Al", "N", "Ga", "N", "Ga", "N", "Ga", "N", "Al", "N", "Al", "N", "Al", "N", "Ga", "N", "Ga", "N", "Ga", "N", "Al", "Al", "Al", "N", "N", "N", "N", "N", "Ga", "Ga", "N", "Ga", "Al", "Al", "N", "N", "Al", "N", "N", "Al", "N", "N", "Ga", "Ga", "Al", "Nb", "Ga", "Nb", "Nb", "Al", "Al", "Al", "Al", "Nb", "Nb", "Al", "Al", "Al", "Al", "Al", "Al", "Al", "Al", "Nb", "Nb", "Al", "Al", "Al", "Al", "Al", "Al", "Nb", "Nb"], "cartesian_positions_angstrom": [[-1.283, 4.897, -16.58], [-8.31, 0.969, -16.542], [-5.968, 2.265, -16.505], [-3.674, 3.613, -16.436], [-8.348, 3.474, -15.396], [-1.378, 2.488, -15.28], [-3.575, 1.081, -15.15], [-5.915, 4.674, -14.853], [-8.06, 0.62, -13.958], [-1.328, 5.131, -13.947], [-6.185, 2.57, -13.35], [-3.407, 3.148, -13.346], [-6.319, 0.626, -13.227], [-3.043, 5.105, -13.256], [-9.293, 2.76, -13.074], [-0.079, 0.811, -12.85], [-6.282, 3.213, -11.447], [-6.271, 5.109, -11.417], [-3.153, 3.173, -11.358], [-3.131, 5.081, -11.358], [-0.0, 3.292, -11.255], [-9.439, 5.166, -11.172], [-4.715, 0.572, -10.48], [-4.726, 2.53, -10.487], [-7.806, 0.612, -10.406], [-7.817, 2.569, -10.446], [-1.599, 2.543, -10.441], [-1.612, 0.596, -10.37], [-4.718, 5.101, -8.651], [-4.724, 3.204, -8.654], [-7.837, 5.115, -8.605], [-7.848, 3.22, -8.623], [-1.58, 3.212, -8.613], [-1.591, 5.103, -8.585], [-9.429, 0.586, -7.713], [-6.272, 0.587, -7.708], [-3.165, 0.582, -7.704], [-9.433, 2.551, -7.726], [-3.157, 2.544, -7.724], [-6.279, 2.548, -7.718], [-6.286, 0.009, -5.9], [-6.289, 3.212, -5.899], [-3.152, 0.008, -5.899], [-3.148, 3.21, -5.902], [-9.434, 0.009, -5.9], [-9.435, 3.212, -5.902], [-7.864, 2.55, -4.994], [-7.864, 0.584, -4.994], [-4.718, 2.55, -4.994], [-4.718, 0.584, -4.994], [-1.573, 2.55, -4.994], [-1.573, 0.584, -4.994], [-4.718, 0.012, -3.178], [-4.718, 3.217, -3.178], [-1.573, 0.012, -3.178], [-1.573, 3.217, -3.178], [-7.864, 0.012, -3.178], [-7.864, 3.217, -3.178], [-6.291, 2.55, -2.27], [-6.291, 0.584, -2.27], [-3.145, 2.55, -2.27], [-3.145, 0.584, -2.27], [-9.436, 2.55, -2.27], [-9.436, 0.584, -2.27], [-3.145, 0.012, -0.454], [-3.145, 3.217, -0.454], [-9.436, 0.012, -0.454], [-9.436, 3.217, -0.454], [-6.291, 0.012, -0.454], [-6.291, 3.217, -0.454], [-4.718, 2.55, 0.454], [-4.718, 0.584, 0.454], [-1.573, 2.55, 0.454], [-1.573, 0.584, 0.454], [-7.864, 2.55, 0.454], [-7.864, 0.584, 0.454], [-1.573, 0.012, 2.27], [-1.573, 3.217, 2.27], [-7.864, 0.012, 2.27], [-7.864, 3.217, 2.27], [-4.718, 0.012, 2.27], [-4.718, 3.217, 2.27], [-3.145, 2.55, 3.178], [-3.145, 0.584, 3.178], [-9.436, 2.55, 3.178], [-9.436, 0.584, 3.178], [-6.291, 2.55, 3.178], [-6.291, 0.584, 3.178], [-9.436, 0.012, 4.994], [-9.436, 3.217, 4.994], [-6.291, 0.012, 4.994], [-6.291, 3.217, 4.994], [-3.145, 0.012, 4.994], [-3.145, 3.217, 4.994], [-1.576, 2.551, 5.89], [-1.576, 0.593, 5.886], [-7.852, 2.553, 5.904], [-7.855, 0.591, 5.895], [-4.725, 2.556, 5.92], [-4.723, 0.589, 5.905], [-1.576, 5.118, 7.694], [-7.835, 5.117, 7.708], [-4.735, 5.115, 7.719], [-1.581, 3.224, 7.697], [-7.819, 3.223, 7.721], [-4.74, 3.218, 7.755], [-9.421, 0.607, 8.544], [-3.164, 0.6, 8.595], [-9.417, 2.561, 8.57], [-3.144, 2.561, 8.619], [-6.28, 0.59, 8.672], [-6.299, 2.559, 8.728], [-9.396, 5.134, 10.336], [-3.172, 5.131, 10.396], [-9.423, 3.261, 10.335], [-3.104, 3.244, 10.452], [-6.299, 5.124, 10.506], [-6.296, 3.227, 10.609], [-1.567, 0.726, 11.089], [-1.472, 2.661, 11.253], [-7.873, 0.646, 11.28], [-4.707, 0.603, 11.422], [-4.668, 2.597, 11.433], [-7.995, 2.637, 11.605], [-8.19, 5.19, 13.041], [-1.638, 0.506, 13.072], [-2.908, 2.851, 13.558], [-4.418, 0.575, 13.51], [-0.225, 3.054, 13.922], [-7.164, 1.875, 14.942], [-4.909, 3.169, 15.066], [-0.034, 0.537, 15.251], [-2.436, 4.427, 15.367], [-7.135, 4.385, 16.38], [-2.462, 1.847, 16.379], [-4.843, 0.622, 16.37], [-0.03, 3.073, 16.507], [-2.437, 4.405, 17.893], [-7.122, 1.824, 17.725], [-4.786, 3.134, 17.8], [-0.038, 0.541, 17.877], [-7.118, 4.369, 19.137], [-2.44, 1.865, 19.134], [-4.782, 0.572, 19.125], [-0.053, 3.1, 19.14], [-4.79, 3.126, 20.541], [-0.055, 0.549, 20.523], [-7.124, 1.822, 20.524], [-2.433, 4.403, 20.544], [-0.039, 3.076, 21.788], [-4.797, 0.587, 21.866], [-7.128, 4.373, 21.885], [-2.431, 1.848, 21.797]]}}], "run_times": ["structure search with the learned potential PET-MAD (153 atoms): 645 s on 16 vCPUs (AMD EPYC).", "r²SCAN relaxation in our DFT code (153 atoms): 906 s on 16 vCPUs (Intel Xeon).", "r²SCAN single point in our DFT code (153 atoms): 626 s on 16 vCPUs (AMD EPYC)."]}